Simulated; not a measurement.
{"formula": "Sc2RuGa3", "space_group": "P6_3/mmc", "property": "orbital make-up of the electronic states", "method": {"name": "r²SCAN, with Löwdin's projections of the states", "program": "our DFT code", "known_error": "In our tests on 61 crystals, our DFT code and VASP agreed within 0.05 eV on a centre and 1 point on a share nine times in ten, but another choice of orbitals often changes a share by 10 to 60% of itself, and typically moves a centre by 0.1 eV, or by 0.3 for an early metal's d and 0.7 for a metal's p."}, "notes": ["Our DFT code projects the states on free atoms' orbitals, made orthogonal by Löwdin's method, and our own script averages over energy, so counts and shares are approximate.", "A shell's centre is the mean energy of the middle 80% of its filled states, over all its element's atoms, and its marks are the means around their 10% and 90% points. Its count includes its share of the bonds, so a formally empty shell has one too.", "Energies are from the Fermi level, and states are counted down to −12 eV, or −17 for Sc 3d, Ga 4s and Ga 4p. A shell may have gaps between its marks, so its centre is a mean and needn't be a level. Weight in a distant band can pull a mark far out, and the centre too.", "Densities of states are of both spins, and are converged to about 5%, except beside narrow peaks and in dips. Those at the Fermi level are averaged over about 0.1 eV, so beside a steep edge they take in its tail.", "The rest of the states lies in shells that aren't named, such as most elements' outer s, or in no orbital, as between the atoms. Most metals' empty p shells aren't projected on, so their neighbours' counts and shares take in part of that weight.", "The d shell of Sc is wide enough to take in part of the neighbours' states, so its weight in the filled states and at the Fermi level can be too high."], "caution": "The crystal's structure or ground state is in some doubt; see the notes after the results.", "structure": {"cell": {"a": 5.226, "c": 8.439}, "sites": [["Sc", "4f", "1/3", "2/3", 0.0529], ["Ru", "2a", 0, 0, 0], ["Ga", "6h", 0.8328, 0.6656, 0.25]], "relaxed_in": "r²SCAN", "starting_structure": "a calculated one from the Alexandria database"}, "values": {"filled_shells": {"Sc 3d": {"electrons_per_atom": 1.8, "centre_eV": -1.81, "lower_mark_eV": -5.3, "upper_mark_eV": -0.3}, "Ru 4d": {"electrons_per_atom": 7.4, "centre_eV": -2.18, "lower_mark_eV": -4.1, "upper_mark_eV": -0.9}, "Ga 4s": {"electrons_per_atom": 1.0, "centre_eV": -7.04, "lower_mark_eV": -9.9, "upper_mark_eV": -2.7}, "Ga 4p": {"electrons_per_atom": 2.4, "centre_eV": -3.4, "lower_mark_eV": -8.0, "upper_mark_eV": -0.7}}, "states_at_the_fermi_level_per_eV_per_atom": 0.59, "mean_states_per_eV_per_atom_in_ranges_from_the_fermi_level": {"−1.5 to 0 eV": 0.59, "−0.3 to 0 eV": 0.5, "0 to 0.3 eV": 0.4, "0 to 1.5 eV": 0.64}, "shares_at_the_fermi_level_percent": {"Sc 3d": 53, "Ga 4p": 22, "Ru 4d": 16, "Ga 4s": 2, "the rest": 6}, "states_at_the_fermi_level_per_eV_per_atom_of_its_element": {"Sc 3d": 0.94, "Ru 4d": 0.58, "Ga 4s": 0.029, "Ga 4p": 0.26}}, "ground_state": {"method": "r²SCAN", "program": "our DFT code", "energy_above_hull_meV_per_atom": 0, "magnetic_order": "ferromagnetic", "kind_of_order_is_decided_in_this_method": false}, "notes_on_the_results": {"notes": ["Within 1.5 eV of the Fermi level the density of states, per eV and atom and averaged over about 0.1 eV, is highest (1.28) at +0.95 eV. It stays above half of that from +0.73 to +1.38 eV. Within 1.5 eV of the Fermi level it is lowest (0.22) at +0.30 eV.", "The remaining notes are on the crystal's structure and ground state.", "The magnetic order is undecided, since the lowest states are too close to rank with confidence. DFT often gives a metal weak moments that the real one lacks, so this one's may not be real."]}, "run_times": {"this_property": ["Our DFT code, r²SCAN single point with density of states, 4 runs (12 atoms, 1,800-point k-mesh for the density of states, spin-polarised): from 39 s (320 k-points) to 85 s (1,008 k-points) on 16 vCPUs (AMD EPYC), summing to 3.8 min."]}}